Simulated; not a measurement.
{"what": "The passage of one Zr atom through monolayer 1H-MoSe₂ with a vacancy of one Mo and all its six Se neighbours.", "series": ["Metals through monolayer 1H-MoSe₂ with a vacancy of one Mo and all its six Se neighbours (the metal changes)", "Zr through openings in monolayer 1H-MoSe₂ (the opening changes)"], "method": "Plane-wave PAW DFT in our DFT code, with a smooth cutoff about 450 eV, Gaussian smearing of 0.01 eV, a dipole correction and a search for lower electronic states at each minimum and top. Structures, and every value that names no other method, are from r²SCAN+rVV10 on Γ alone, at its own lattice constant. The values of HSE06+rVV10, rev-vdW-DF2, RPBE are single points at those structures, and not their own minima or saddles. HSE06's rVV10 has our DFT code's own fitted damping. RPBE has no dispersion. Each value under energies includes the change that r²SCAN+rVV10 gave on a Γ-centred 3×3 k-mesh. The periodic cell is neutral, with one guest, and the sheet free-standing, with no substrate, metal film or field. Energies are static, with no zero-point or thermal terms, and with collinear spin and no spin–orbit coupling.", "search": "The learned potential PET-MAD-S 1.6 proposed the structures: it dropped the atom on up to ten spots of each face (or of one, where they're alike) and put it at 16 random places in the sheet, all within 3.9 Å of the defect's middle, and relaxed 1 way through, of which 1 had its minima relaxed in DFT. The minima and tops given here were then relaxed in r²SCAN+rVV10, with every atom free and the cell fixed, the tops by a climbing elastic band. The atom was also dropped into the widest channel, and straight over the potential's best landing, in r²SCAN+rVV10 itself. The path is the lowest over all those hops, which may be joined through copies by symmetry. Hops that looked far lower than the highest weren't climbed. No path was tried on which the atom stays behind in place of one of the sheet's, so a lower route may exist.", "lab_check": "The barriers are unchecked, as we found no measured one for a metal's passage through a known opening. Against related measurements, mostly on supported sheets or bulk crystals, r²SCAN+rVV10 missed two of our marks. Taking a top under the free atom's energy plus 0.3 eV as passable, it gave 4 of 5 reported outcomes (3 of them inferred with DFT's help), but not the only one that was blocked, Au at bilayer silica. For K on graphene it gave a binding 46% (0.46 eV) stronger, and a height just over 7% lower, than those on graphite, against marks of 25% and 7%. It met our marks on 6 bond lengths in graphene's holes (1.2% off on average; 4 are EXAFS fits of N-doped carbon powders) and on adatoms' sites and magnetism (5 of 6 right, but not Co's site).", "known_errors": "The search can miss a lower path or minimum. A second one, with other random starts and twice the effort, moved 5 of 58 random cases' barriers by over 0.1 eV: one down by 0.4 eV (53%), and four up by 8 to 14%. Another learned potential led DFT to a barrier over 0.1 eV lower in 2 of 27 (by 4 to 5%), and to such a deeper minimum in 1 of 28 (by 7% of its binding). Cells about twice as large moved 10 barriers by 0.05 eV on average (1.5% of their mean, but 45% of the smallest), and their binding energies by up to 7%, though the cases that depend most on the k-mesh weren't among them. In 4 cases VASP, on the same structures, differed by up to 0.02 eV in the barrier (at most 8%) and up to 0.13 eV in the binding energy (29% of that one).", "definitions": "A minimum counts if the guest has pulled none of the sheet's atoms from its place and lies within 4.7 Å of the defect's axis, or else only where no other was found. A landing is the lowest such one that an atom dropped from that side relaxed into, which can lie within the sheet, or at which the proposed paths stopped at over 2.2 Å from the middle on that side, if the way from there has the same top. A barrier is the path's top over that landing, so it leaves out the energy to get away again afterwards. The binding energy is the free atom's and the empty sheet's, less that of the deepest minimum that counts, which needn't lie on the path. A height is over the sheet's middle plane, as that lies about the atom. The solid metal is hcp Zr.", "empty_sheet": {"cell": "Mo26Se48", "unstrained_lattice_constant_A": 3.304, "faces_are_alike": true, "widest_straight_channel_radius_to_the_nuclei_A": 3.23, "cell_moment_muB": {"r²SCAN+rVV10": 4.0, "HSE06+rVV10": 4.0, "rev-vdW-DF2": 0.01, "RPBE": 4.0}, "highest_filled_and_lowest_empty_level_from_the_upper_vacuum_eV": {"r²SCAN+rVV10": [-5.34, -5.01], "HSE06+rVV10": [-5.64, -4.82]}, "about": "This is the lowest form that was found from starts near the plain cut. One whose atoms have hopped to other sites could be lower.", "largest_move_as_the_opening_relaxed_A": 0.41}, "free_atom_moment_muB": {"r²SCAN+rVV10": 4.0, "HSE06+rVV10": 4.0, "rev-vdW-DF2": 2.0, "RPBE": 2.0}, "outcome": "A trap lies on the path, out of which the atom has to climb about 0.5 eV in r²SCAN+rVV10, more than the barrier from above. In r²SCAN+rVV10 the opening holds the atom 6.2 eV more tightly than the perfect sheet does, not counting the sheet's own gain, so getting away costs more than passing. In its deepest minimum the guest has opened a bond of the sheet, and pushed one Se 1.8 Å from its site. That minimum still counts, as each atom keeps at least half of its bonds.", "energies": {"barrier_from_above_eV": {"r²SCAN+rVV10": 0.0, "HSE06+rVV10": 0.0, "rev-vdW-DF2": 0.0, "RPBE": 0.0}, "top_over_the_free_atom_eV": {"r²SCAN+rVV10": -8.66, "HSE06+rVV10": -8.65, "rev-vdW-DF2": -8.92, "RPBE": -8.33}, "top_over_the_deepest_minimum_eV": {"r²SCAN+rVV10": 0.54, "HSE06+rVV10": 0.85, "rev-vdW-DF2": 0.43, "RPBE": 0.21}, "top_over_the_solid_metal_eV": {"r²SCAN+rVV10": -2.7}, "deepest_minimum_over_an_adatom_on_the_perfect_sheet_eV": {"HSE06+rVV10": -6.92, "rev-vdW-DF2": -6.78, "RPBE": -6.66}, "top_over_an_adatom_on_the_perfect_sheet_eV": {"r²SCAN+rVV10": -6.28, "HSE06+rVV10": -6.07, "rev-vdW-DF2": -6.34, "RPBE": -6.45}}, "landing_from_above": {"height_A": 0.01, "nearest_neighbours_A": {"Se": [2.73, 2.74, 2.74], "Mo": [3.21, 3.21, 3.21, 3.22, 3.23, 3.23]}, "guest_hirshfeld_moment_muB": 0.01, "guest_bader_charge_e": 1.71, "sheet_bonds_opened": ["Mo–Se from 2.65 to 3.70 Å", "Mo–Se from 2.65 to 3.71 Å", "Mo–Se from 2.65 to 3.66 Å"], "largest_move_of_a_sheet_atom_A": 1.26, "cell_moment_muB": {"r²SCAN+rVV10": 2.0, "HSE06+rVV10": 2.0, "rev-vdW-DF2": 2.0, "RPBE": 2.0}, "highest_filled_and_lowest_empty_level_from_the_upper_vacuum_eV": {"r²SCAN+rVV10": [-5.53, -5.22], "HSE06+rVV10": [-5.72, -5.25]}}, "deepest_minimum": {"height_A": -0.0, "nearest_neighbours_A": {"Se": [2.64, 2.64, 2.83, 2.83], "Mo": [2.87, 2.87, 3.17, 3.17]}, "guest_hirshfeld_moment_muB": 0.0, "guest_bader_charge_e": 1.66, "sheet_bonds_opened": ["Mo–Se from 2.65 to 4.31 Å", "Mo–Se from 2.65 to 4.31 Å"], "largest_move_of_a_sheet_atom_A": 1.78, "cell_moment_muB": {"r²SCAN+rVV10": 0.0, "HSE06+rVV10": 0.0, "rev-vdW-DF2": 0.0, "RPBE": 0.0}, "highest_filled_and_lowest_empty_level_from_the_upper_vacuum_eV": {"r²SCAN+rVV10": [-5.33, -5.03], "HSE06+rVV10": [-5.65, -4.94]}}, "top_of_the_path": {"height_A": 0.01, "nearest_neighbours_A": {"Se": [2.73, 2.74, 2.74], "Mo": [3.21, 3.21, 3.21, 3.22, 3.23, 3.23]}, "guest_hirshfeld_moment_muB": 0.01, "guest_bader_charge_e": 1.71, "sheet_bonds_opened": ["Mo–Se from 2.65 to 3.70 Å", "Mo–Se from 2.65 to 3.71 Å", "Mo–Se from 2.65 to 3.66 Å"], "largest_move_of_a_sheet_atom_A": 1.26, "cell_moment_muB": {"r²SCAN+rVV10": 2.0, "HSE06+rVV10": 2.0, "rev-vdW-DF2": 2.0, "RPBE": 2.0}, "highest_filled_and_lowest_empty_level_from_the_upper_vacuum_eV": {"r²SCAN+rVV10": [-5.53, -5.22], "HSE06+rVV10": [-5.72, -5.25]}, "energy_of_bending_the_sheet_alone_eV": 2.6}, "path": {"about": "From above to below, in r²SCAN+rVV10, without the finer mesh. Energies count from the landing from above, and the images' include the smearing's entropy.", "steps": [{"minimum_eV": 0.0, "height_A": 0.01, "nearest_neighbours_A": {"Se": [2.73, 2.74, 2.74], "Mo": [3.21, 3.21, 3.21, 3.22, 3.23, 3.23]}}, {"hop": "climbed", "top_eV": "at one of its ends", "images_height_A": [0.01, 0.08, 0.0, -0.06, -0.01], "images_eV": [0.0, -0.16, -0.16, -0.21, 0.0], "images_cell_moment_muB": [2.0, 2.0, 2.0, 2.0, 2.0], "its_dips_relaxed": [{"minimum_eV": -0.47, "height_A": -0.0, "nearest_neighbours_A": {"Se": [2.64, 2.64, 2.83, 2.83], "Mo": [2.87, 2.87, 3.17, 3.17]}}]}, {"minimum_eV": 0.0, "height_A": -0.01, "nearest_neighbours_A": {"Se": [2.73, 2.74, 2.74], "Mo": [3.21, 3.21, 3.21, 3.22, 3.23, 3.23]}}], "crosses_this_far_from_the_axis_A": 0.2}, "structures": {"about": "Cartesian positions in Å, from r²SCAN+rVV10, of the guest and of 24 of the sheet's atoms about its way.", "cell": [[14.866, 8.583, 0.0], [-14.866, 8.583, 0.0], [0.0, 0.0, 17.0]], "empty": ["Mo 3.23 -0.29 0.00", "Se 4.89 -0.98 1.68", "Se 4.89 -0.98 -1.68", "Se -2.96 1.71 1.56", "Se -2.96 1.71 -1.56", "Mo -1.33 2.95 0.00", "Se -1.60 4.72 1.68", "Se -1.60 4.72 -1.68", "Mo 1.36 2.97 0.00", "Se 2.98 1.72 1.58", "Se 2.98 1.72 -1.58", "Se 1.60 4.74 1.69", "Se 1.60 4.74 -1.69", "Mo -1.89 -2.66 0.00", "Se 0.00 -3.44 1.58", "Se 0.00 -3.44 -1.58", "Mo 1.86 -2.65 0.00", "Se 3.29 -3.75 1.69", "Se 3.29 -3.75 -1.68", "Se -3.30 -3.76 1.69", "Se -3.30 -3.76 -1.69", "Se -4.89 -0.98 1.68", "Se -4.89 -0.98 -1.68", "Mo -3.22 -0.32 0.00"], "landing_from_above": ["Zr 0.00 -0.02 0.06", "Mo 3.18 -0.50 0.04", "Se 4.92 -1.01 1.72", "Se 4.90 -1.02 -1.70", "Se -1.90 1.09 1.68", "Se -2.65 1.53 -1.53", "Mo -1.16 3.00 0.03", "Se -1.58 4.76 1.72", "Se -1.56 4.75 -1.70", "Mo 1.16 3.00 0.03", "Se 1.89 1.09 1.68", "Se 2.65 1.53 -1.53", "Se 1.58 4.76 1.72", "Se 1.56 4.75 -1.70", "Mo -2.03 -2.51 0.03", "Se 0.00 -2.23 1.68", "Se 0.00 -3.04 -1.53", "Mo 2.03 -2.51 0.03", "Se 3.34 -3.75 1.72", "Se 3.34 -3.73 -1.70", "Se -3.34 -3.75 1.72", "Se -3.34 -3.73 -1.70", "Se -4.92 -1.01 1.72", "Se -4.90 -1.02 -1.70", "Mo -3.18 -0.50 0.04"], "deepest_minimum": ["Zr 0.66 0.38 0.00", "Mo 3.40 -0.46 0.04", "Se 5.00 -1.08 1.78", "Se 4.97 -1.05 -1.73", "Se -1.46 0.79 1.52", "Se -2.95 1.70 -1.28", "Mo -1.10 3.01 0.10", "Se -1.58 4.73 1.74", "Se -1.57 4.69 -1.67", "Mo 1.30 3.17 -0.04", "Se 2.68 1.58 1.58", "Se 2.70 1.53 -1.58", "Se 1.58 4.83 1.73", "Se 1.56 4.87 -1.78", "Mo -2.06 -2.58 -0.12", "Se -0.01 -3.41 1.27", "Se -0.04 -1.66 -1.52", "Mo 2.06 -2.46 -0.10", "Se 3.28 -3.70 1.67", "Se 3.31 -3.73 -1.74", "Se -3.32 -3.73 1.69", "Se -3.39 -3.78 -1.74", "Se -4.97 -1.05 1.74", "Se -4.90 -1.01 -1.69", "Mo -3.26 -0.50 0.12"], "top_of_the_path": ["Zr 0.00 -0.02 0.06", "Mo 3.18 -0.50 0.04", "Se 4.92 -1.01 1.72", "Se 4.90 -1.02 -1.70", "Se -1.90 1.09 1.68", "Se -2.65 1.53 -1.53", "Mo -1.16 3.00 0.03", "Se -1.58 4.76 1.72", "Se -1.56 4.75 -1.70", "Mo 1.16 3.00 0.03", "Se 1.89 1.09 1.68", "Se 2.65 1.53 -1.53", "Se 1.58 4.76 1.72", "Se 1.56 4.75 -1.70", "Mo -2.03 -2.51 0.03", "Se 0.00 -2.23 1.68", "Se 0.00 -3.04 -1.53", "Mo 2.03 -2.51 0.03", "Se 3.34 -3.75 1.72", "Se 3.34 -3.73 -1.70", "Se -3.34 -3.75 1.72", "Se -3.34 -3.73 -1.70", "Se -4.92 -1.01 1.72", "Se -4.90 -1.02 -1.70", "Mo -3.18 -0.50 0.04"]}, "run_times": ["relaxation with r²SCAN+rVV10 in our DFT code (3 atoms): 7 s on 8 vCPUs (AMD EPYC).", "starting structures, relaxed by the learned potential PET-MAD-S 1.6 (74 atoms): 54 s on 4 vCPUs (AMD EPYC).", "r²SCAN+rVV10 relaxations in our DFT code, with searches for lower electronic states, 29 runs (74 to 75 atoms): 476 to 3,317 s each on 16 vCPUs (AMD EPYC, AMD EPYC 9755, Intel Xeon).", "a search for resting places and paths, by the learned potential PET-MAD-S 1.6 (75 atoms): 223 s on 8 vCPUs (AMD EPYC).", "r²SCAN+rVV10 climbing elastic band in our DFT code, with a search for lower electronic states at its top, 3 runs (75 atoms): 1,361 to 2,301 s each on 16 vCPUs (AMD EPYC, Intel Xeon).", "single points in our DFT code, with searches for lower electronic states, by r²SCAN+rVV10, rev-vdW-DF2, RPBE, 4 runs (1 to 75 atoms): 116 to 1,983 s each on 16 vCPUs (AMD EPYC, AMD EPYC 9755).", "HSE06+rVV10 single point in our DFT code, started from r²SCAN+rVV10's, with searches for lower electronic states, 3 runs (74 to 75 atoms): 139 to 257 s each on one H100.", "single points in our DFT code, with searches for lower electronic states, by r²SCAN+rVV10 (74 atoms): 1,452 s on 16 vCPUs (AMD EPYC 9755).", "HSE06+rVV10 single point in our DFT code, started from r²SCAN+rVV10's, with searches for lower electronic states (1 atoms): 15 s on one H200.", "r²SCAN+rVV10 single points of the free atom in our DFT code, from 2 starts of its spin, with searches for lower electronic states (1 atoms): 251 s on 8 vCPUs (Intel Xeon).", "rev-vdW-DF2 single points of the free atom in our DFT code, from 2 starts of its spin, with searches for lower electronic states (1 atoms): 97 s on 8 vCPUs (AMD EPYC).", "RPBE single points of the free atom in our DFT code, from 2 starts of its spin, with searches for lower electronic states (1 atoms): 145 s on 8 vCPUs (Intel Xeon).", "HSE06+rVV10 single points of the free atom in our DFT code, from 2 starts of its spin, with searches for lower electronic states (1 atoms): 185 s on 8 vCPUs (AMD EPYC).", "r²SCAN+rVV10 relaxation of the solid metal in our DFT code (2 atoms): 18 s on 8 vCPUs (Intel Xeon)."]}